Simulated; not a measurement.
{"formula": "InP4N7", "space_group": "Pmn2_1", "property": "spontaneous polarisation and its reversal", "method": {"name": "r²SCAN, by the Berry phase along a path from a relaxed non-polar structure, at 0 K", "program": "The DFT code, with our own scripts for that structure, the path, the branch and the barrier", "known_error": "No measurement tests this route's polarisation, but those of 22 ferroelectric phases were typically 28% from the measured ones in our tests."}, "notes": ["The polarisation by this route is the change from the reference, a non-polar structure halfway to the reversed crystal, on the one branch that the Berry phase follows over 11 points of a path from there to the crystal, which are interpolated and not relaxed. It is the charge that this route carries, and one that moves other atoms, or turns whole molecules, can give another size or the opposite sign.", "The reference was relaxed with its symmetry held, and is given with its own axes, origin and order of sites.", "The search went on to far references, which take a large shear, or a shift of over 1.2 Å for some atom or 0.56 Å as a root mean square.", "References were sought only in the crystal's primitive cell. An antipolar order that needs a larger cell wasn't tried, and could lie far lower, even below the crystal.", "The remaining notes are on the crystal's structure and ground state.", "The gap in r²SCAN is typically 20 to 30% too narrow, by our tests."], "caution": "Some of these results are doubtful; see the notes after them.", "values": {"spontaneous_polarisation_μC_per_cm2": null, "switching_barrier_upper_bound_meV_per_atom": 388, "polar_well_depth_upper_bound_meV_per_atom": 215, "ideal_switching_field_upper_bound_MV_per_cm": null, "polarisation_by_this_route_μC_per_cm2": 19.2, "its_components_along_the_axes_μC_per_cm2": {"c": -19.2}, "quanta_between_branches_μC_per_cm2": {"c": 26.3}, "shifts_along_the_polarisation_Å": {"In": -0.05, "P1": 0.03, "P2": 0.16, "N1": 0.56, "N2": -0.32, "N3": 0.37, "N4": -0.33}, "reference_band_gap_eV": 2.41, "reference_energy_above_the_crystal_meV_per_atom": 215, "reference_structure": {"space_group": "Pmmn", "origin_choice": 2, "cell": {"a": 5.255, "b": 12.3, "c": 5.431}, "sites": [["In", "2a", 0.25, 0.25, 0.1367], ["P", "4e", 0.25, 0.0557, 0.7258], ["P", "4e", 0.25, 0.6319, 0.3504], ["N", "2b", 0.25, 0.75, 0.4635], ["N", "4e", 0.25, 0.5495, 0.5796], ["N", "8g", 0.0026, 0.1127, 0.8227]]}}, "structure": {"cell": {"a": 12.233, "b": 4.982, "c": 4.672}, "sites": [["In", "2a", 0, 0.1729, 0], ["P", "4b", 0.119, 0.673, 0.4816], ["P", "4b", 0.2477, 0.8212, 0.9547], ["N", "2a", 0, 0.7485, 0.3692], ["N", "4b", 0.1345, 0.7532, 0.8101], ["N", "4b", 0.1511, 0.3699, 0.4084], ["N", "4b", 0.2133, 0.8794, 0.3066]], "relaxed_in": "r²SCAN", "starting_structure": "a calculated one from the Alexandria database"}, "ground_state": {"method": "r²SCAN", "program": "dft", "energy_above_hull_meV_per_atom": 61, "magnetic_order": "none"}, "notes_on_the_results": {"notes": ["The polarisation is given as this route's and not as the crystal's, since the route breaks covalent bonds of N and P, and so doesn't show that a field could reverse the crystal.", "The shifts of the crystal's sites run from the reference to the crystal, and are measured from the mean of the N atoms. The largest shift in any direction is 1.19 Å, of N.", "The path has a hump, 42% of the way from the crystal to the reference. It may be far smaller or absent on a better path, and another route could be easier. Without the hump, the barrier would be the reference's own height.", "No switching field is given, since the polarisation, as interpolated over 8 even steps, grows only slowly along part of the path, or falls there.", "The path has a gap at every point that was calculated.", "Another reference, in space group Pmmn, lies 416 meV per atom above the crystal. Its unrelaxed path's barrier is 416 meV per atom. By that route the polarisation would be 139 μC/cm² along +c, since other atoms end in other places, and so more or less charge is carried across the crystal.", "Another reference, in space group I4/mmm, lies 867 meV per atom above the crystal. Its unrelaxed path's barrier is 867 meV per atom. By that route the polarisation would be 139 μC/cm² along +c, since other atoms end in other places, and so more or less charge is carried across the crystal.", "Another reference, in space group Pmmm, lies 881 meV per atom above the crystal. It gives no polarisation, since it has no gap, or one under 0.15 eV, in r²SCAN (whose gaps are usually too narrow).", "A far one, in space group P-1, lies 844 meV per atom above the crystal. It gives no polarisation, since it has no gap, or one under 0.15 eV, in r²SCAN (whose gaps are usually too narrow).", "Of five far references that were found, DFT was given only the nearest two."]}, "run_times": {"this_property": ["r²SCAN relaxation, 17 runs (24 atoms): from 8 s (147 k-points, 2 steps) to 62 s (240 k-points, 22 steps) on 16 vCPUs, summing to 6.3 min.", "r²SCAN single point with band energies, 4 runs: from 7 s (24 atoms, 36 k-points, bands at 72 k-points) to 11 s (24 atoms, 40 k-points, bands at 55 k-points) on 16 vCPUs, summing to 36 s.", "r²SCAN single point with band energies, 3 runs: from 9 s (12 atoms, 240 k-points, bands at 37 k-points) to 16 s (24 atoms, 36 k-points, bands at 8 k-points) on 4 vCPUs, summing to 35 s.", "r²SCAN single point with Berry-phase polarisation, 41 runs (24 atoms): from 6 s (147 k-points) to 21 s (210 k-points) on 16 vCPUs, summing to 8.2 min.", "r²SCAN single point (12 atoms, 384 k-points): 12 s on 4 vCPUs (Intel Xeon).", "r²SCAN single point (24 atoms, 320 k-points): 14 s on 16 vCPUs (AMD EPYC).", "The learned potential PET-OMat, screening of polarisation-switching paths (24 atoms, 5 paths): 47 s on 4 vCPUs (AMD EPYC).", "Together these used 4.2 vCPU-hours."]}}